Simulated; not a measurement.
{"formula": "SrCaAl2Si2N6", "space_group": "P1", "property": "lattice thermal conductivity", "of": {"temperature_K": 300}, "method": {"name": "the phonons' Boltzmann equation with three-phonon, four-phonon and isotope scattering, and wave-like tunnelling between branches, on forces from r²SCAN", "program": "The DFT code, phono3py 4.13 and FourPhonon 1.3, with our own scripts for the force constants", "known_error": "In our test of r²SCAN near 300 K on 44 crystals that are bonded in three dimensions, it lay typically 13% above single crystals' measured values and 50% above polycrystals', and one in ten was off by a factor of 2."}, "notes": ["Sr and Ca are ordered here on sites with like surroundings, over which a real sample may mix them at random. The conductivity is the ordered model's. Scattering by disorder is left out, so the disordered alloy's may be several times lower, above all where it mixes unlike masses.", "The conductivity is a mean over directions, for the perfect lattice as it is at 0 K, whether or not that survives to this temperature.", "The force constants were fitted to the forces in 296 randomly displaced supercells, with Born charges found by perturbation theory with r²SCAN.", "The strongest bonds set the cubic forces' share, which says little of a loosely held atom.", "The carriers' medians are weighted by the heat that each mode carries, and that of the free path needn't be the product of the other two. These medians follow whichever modes still carry the heat, so more scattering can raise them.", "Branches are counted from the lowest at each wavevector.", "The phonons' mesh has 729 wavevectors, and a listed mode's share of the heat is that of all its equivalent wavevectors together. The modes nearest Γ also stand for the longer waves that the mesh misses, so their shares, and those of the lowest frequencies, depend on the mesh.", "Tunnelling between branches is in the conductivity, and is left out of the shares of the heat and of the medians.", "Wavevectors q are in the reciprocal axes of the conventional cell.", "The remaining notes are on the crystal's structure and ground state.", "The gap in r²SCAN is typically 20 to 30% too narrow, by our tests."], "caution": "Some of these results are doubtful; see the notes after them.", "structure": {"cell": {"a": 5.109, "b": 5.681, "c": 5.717, "alpha": 119.87, "beta": 90.1, "gamma": 90.16}, "sites": [["Sr", "1a", 0, 0, 0], ["Ca", "1a", 0.4976, 0.6258, 0.6131], ["Al", "1a", 0.0228, 0.3047, 0.6474], ["Al", "1a", 0.525, 0.3474, 0.9887], ["Si", "1a", 0.0177, 0.6563, 0.2974], ["Si", "1a", 0.5205, 0.994, 0.3427], ["N", "1a", 0.3559, 0.683, 0.2365], ["N", "1a", 0.3806, 0.23, 0.6487], ["N", "1a", 0.4995, 0.084, 0.0949], ["N", "1a", 0.8534, 0.9676, 0.419], ["N", "1a", 0.8781, 0.4379, 0.9872], ["N", "1a", 0.991, 0.5526, 0.5306]], "relaxed_in": "r²SCAN", "starting_structure": "a calculated one from the Materials Project"}, "values": {"conductivity_W_per_m_K": 13, "conductivity_by_axis_W_per_m_K": null, "principal_conductivities_W_per_m_K": null, "isotopically_pure_conductivity_W_per_m_K": 13, "conductivity_in_100_nm_grains_W_per_m_K": 6.0, "frequency_below_which_heat_is_carried_in_100_nm_grains_cm-1": {"50%": 113, "90%": 450}, "percent_of_heat_by_the_lowest_three_branches_in_100_nm_grains": 53, "lattice_thermal_diffusivity_mm2_per_s": 5.7, "isochoric_heat_capacity_MJ_per_m3_K": 2.25, "heat_carriers": {"median_free_path_nm": 160, "median_speed_km_per_s": 4.6, "median_lifetime_ps": 23, "percent_of_heat_capacity_that_carries_half_the_heat": 0.29}, "frequency_below_which_heat_is_carried_cm-1": {"50%": 69, "90%": 340}, "percent_of_heat_by_frequency_cm-1": {"0 to 50": 32, "50 to 100": 42, "100 to 150": 5, "150 to 200": 3, "200 to 250": 2, "250 to 300": 3, "300 to 350": 4, "350 to 400": 3, "400 to 450": 2, "over 450": 5}, "percent_of_heat_by_branch": {"1": 33, "2": 28, "3": 16, "4": 1, "5": 1, "6": 1, "7 to 36": 19}, "modes_that_carry_the_most_heat": [{"branch": 1, "at": "q = (1/9, 0, 0)", "equivalent_wavevectors": 2, "frequency_cm-1": 33, "speed_km_per_s": 4.5, "lifetime_ps": 190, "percent_of_heat": 4.7}, {"branch": 2, "at": "q = (0, 1/9, −1/9)", "equivalent_wavevectors": 2, "frequency_cm-1": 36, "speed_km_per_s": 4.6, "lifetime_ps": 180, "percent_of_heat": 4.3}, {"branch": 2, "at": "q = (1/9, 0, 0)", "equivalent_wavevectors": 2, "frequency_cm-1": 40, "speed_km_per_s": 5.2, "lifetime_ps": 130, "percent_of_heat": 4.2}, {"branch": 2, "at": "q = (0, 1/9, 0)", "equivalent_wavevectors": 2, "frequency_cm-1": 41, "speed_km_per_s": 5.3, "lifetime_ps": 120, "percent_of_heat": 3.9}, {"branch": 1, "at": "q = (0, 0, 1/9)", "equivalent_wavevectors": 2, "frequency_cm-1": 37, "speed_km_per_s": 5.1, "lifetime_ps": 130, "percent_of_heat": 3.7}, {"branch": 1, "at": "q = (0, 1/9, 0)", "equivalent_wavevectors": 2, "frequency_cm-1": 39, "speed_km_per_s": 5.4, "lifetime_ps": 110, "percent_of_heat": 3.5}, {"branch": 2, "at": "q = (0, 0, 1/9)", "equivalent_wavevectors": 2, "frequency_cm-1": 39, "speed_km_per_s": 5.0, "lifetime_ps": 120, "percent_of_heat": 3.4}, {"branch": 3, "at": "q = (0, 1/9, 0)", "equivalent_wavevectors": 2, "frequency_cm-1": 64, "speed_km_per_s": 7.9, "lifetime_ps": 37, "percent_of_heat": 2.6}], "heat_capacity_weighted_anharmonic_linewidth_percent_of_frequency": 1.1, "cubic_forces_at_classical_thermal_displacements_percent_of_harmonic": 13, "four_phonon_percent_of_heat_carrying_phonons_scattering": 6, "tunnelling_percent_of_conductivity": 3}, "ground_state": {"method": "r²SCAN", "program": "dft", "energy_above_hull_meV_per_atom": 12, "magnetic_order": "none"}, "notes_on_the_results": {"notes": ["The direction of the lowest principal value lies 15° from the normal to a and b.", "The values by direction aren't settled, since the mesh of phonons is too coarse for them.", "The conductivity would be 7% higher without four-phonon scattering, and unchanged in the relaxation-time approximation.", "Our own correction for the longest sound waves, which phono3py's mesh samples poorly, gives 21% of the conductivity.", "The grains' walls are taken to scatter every phonon. The conductivity in grains includes 0.33 W/(m K) of tunnelling, which was calculated again with the walls' scattering added to the modes' widths.", "By the fitted force constants, the lowest optical mode at Γ is 144 cm⁻¹, with 55% of its kinetic energy on Sr and 28% on Ca; and the lowest mode of the waves that double the cell, at q = (0, 1/2, 1/2), is 50 cm⁻¹, with 31% of its kinetic energy on Sr, 29% on N, 15% on Ca, 13% on Si and 12% on Al. A mode can be low because its atoms are heavy, so these shares needn't show which atom is held most loosely.", "A separate calculation of its harmonic spectrum, by frozen waves, found no imaginary mode at its own wavevectors."]}, "run_times": {"this_property": ["Drawing of randomly displaced supercells: 4 s on 4 vCPUs (AMD EPYC).", "r²SCAN single point, 224 runs: from 11 s (36 atoms, 9 k-points) to 22 s (48 atoms, 9 k-points) on 4 vCPUs (AMD EPYC), summing to 54 min.", "r²SCAN single point, 76 runs: from 6 s (48 atoms, 12 k-points) to 13 s (60 atoms, 9 k-points) on 16 vCPUs (AMD EPYC), summing to 11 min.", "r²SCAN DFPT permittivity and Born charges with their ground state (12 atoms, 64 k-points, further k-points of its own for the field's response): 9 s on 16 vCPUs (AMD EPYC).", "phono3py and FourPhonon, phonon Boltzmann transport with three-phonon scattering and randomly sampled four-phonon processes, after a fit of force constants to given forces (12 atoms, 729 three-phonon q-points): 27 min on 16 vCPUs (Intel Xeon).", "Together these used 14 vCPU-hours."]}}